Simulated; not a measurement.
{"material": "amorphous LaTaO₄ on GaN", "family": "amorphous insulators on GaN and silicon carbide", "design": {"channel": "GaN", "host": "Ta", "guest": "La", "share": 0.5, "nitrogen": 0}, "what": "band alignment of amorphous LaTaO₄ on GaN(0001)", "method": "The line-up is the mean of 10 stacks in r²SCAN, and the insulator's edges are the median of 6 vibrating cells in dielectric-dependent PBE0. All were quenched with the learned potential PET-MAD. The channel's edges are HSE06's, with spin–orbit coupling. The code is our DFT code, but for the channel's lattice and spin–orbit shift and the permittivity, which are VASP's. The interfaces are abrupt, with no interlayer. A stack has a gap if r²SCAN gives it over 0.3 eV at its one k-point. The others are averaged in, and the barriers are unsound if they are the majority. The optical permittivity is from r²SCAN in VASP.", "check_against_measurements": {"summary": "Barriers for holes were compared with 18 photoemission values from three groups, mostly of simple oxides on GaN. A change of insulator within one group's values was 0.63 eV off, against 1.03 eV for predicting no change, but among the metal oxides alone it was hardly better than predicting no change. Barriers for electrons failed the same check (1.6 eV off, no better than no change), and oxynitrides, the interface's own dipole and the other properties are unchecked.", "properties": {"barrier for holes": {"bar": "missed, with an error in a change of 0.63 eV, where 0.5 was allowed and predicting no change gives 1.03", "least_change_taken_as_resolved": "0.65 eV"}}, "failed": {"barrier for electrons": "an error in a change of 1.63 eV, against a bar of 0.50 and 1.60 for predicting no change"}}, "known_limit": "Against 12 measured cases on GaN and SiC, ten of this method's conduction edges were within about 0.8 eV, as often high as low. MgO's was about 3 eV too low, and that of an oxide of Al and Ti 1.5 eV too high. So a change in the barrier for electrons between insulators was no better than predicting none.", "caveats": ["By our own rule, a cell is partly crystallised if its cations' strongest Bragg peak is over half a perfect crystal's. Glassy ones have 0.15 to 0.4 of it, and some lie between.", "The hybrid's gaps of these glasses can miss those of real films by about 2 eV either way. Silica's is 9.9 eV against a measured 8.9 (Afanas'ev and Stesmans, 2000), and MgO's barriers on GaN are 2.3 eV for holes and 0.1 for electrons, against a measured 1.2 and 2.8 (Supardan and colleagues, 2019)."], "against_photoemission": "This very pair wasn't compared. In the check's La₂O₃ on GaN, the barrier for holes is 0.97 eV below one group's measured value. In the check's Ta₂O₅ on GaN, the insulator's conduction edge over the channel's valence edge is 0.78 eV above one group's measured value, and the barrier for holes is 0.44 eV above one group's measured value. This design may miss by another amount.", "percent_of_stacks_with_a_gap": 100.0, "channel_gap_ev": 3.154, "values": {"electron_barrier_ev": 1.682, "hole_barrier_ev": 0.96, "insulator_gap_ev": 5.796, "density_g_cm3": 6.99, "optical_permittivity": 4.053}, "standard_errors_of_sampling": {"electron_barrier_ev": 0.114, "hole_barrier_ev": 0.097, "insulator_gap_ev": 0.065, "density_g_cm3": 0.058, "optical_permittivity": 0.033}, "partly_crystallised_but_counted_with_the_rest": {"stacks": "0 of 10", "cells_of_the_glass": "0 of 6"}, "definitions": "The barrier for holes is the channel's valence edge less the insulator's, and that for electrons is the insulator's conduction edge less the channel's. By our own rule, the glass's valence edge passes over one filled level for every 20 anions, which in oxides usually puts it 0.2 to 0.7 eV under the highest, and with nitrogen can put it further. Its conduction edge passes over up to as many empty levels that are spread over fewer than ten atoms.", "run_times": ["r²SCAN and HSE06 on the channel's crystal in our DFT code (4 atoms): 11 s on 16 vCPUs (Intel Xeon).", "melt, quench and vibrations of the glass with PET-MAD, 6 runs (96 atoms): 707 to 2,110 s each on 4 vCPUs (AMD EPYC, Intel Xeon).", "r²SCAN relaxation of the glass in our DFT code, 6 runs (96 atoms): 249 to 568 s each on 16 vCPUs (AMD EPYC).", "levels of the glass in our DFT code, once with HSE06 and twice with dielectric-dependent PBE0, 6 runs (96 atoms): 239 to 573 s each on 16 vCPUs (AMD EPYC, Intel Xeon).", "melt and quench of the insulator on the channel with PET-MAD, 10 runs (279 atoms): 656 to 1,798 s each on 16 vCPUs (AMD EPYC, Intel Xeon).", "r²SCAN relaxation of the stack in our DFT code, 10 runs (369 atoms): 472 to 1,297 s each on 16 vCPUs (AMD EPYC, Intel Xeon)."]}